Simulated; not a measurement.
{"formula": "MnN2O2", "space_group": "P2_1/m", "property": "electronic permittivity and Born charges", "method": {"name": "HSE06 perturbation theory, with the ions held, on the structure from r²SCAN+rVV10, in its magnetic order", "program": "dft", "known_error": "In our tests of HSE06 on 15 magnetic insulators, beside four in which it gave no value or didn't finish, the electronic permittivity was typically 6% from the measured one, and no crystal's mean error was much over 10%, except in two compounds of Eu, whose values were 20 and 51% too high, but no tested crystal was made of layers or chains."}, "notes": ["The indices and the reflectance, at normal incidence, hold well below the gap and above the vibrations, and the polarisability is by Clausius and Mossotti's relation. A single permittivity is a mean over directions, and the single index and the reflectance follow from the mean electronic permittivity. The principal indices are listed lowest first, and the birefringence is their spread.", "Tensors have x along a and y in the plane of a and b, and a Born tensor is that of the atom at its site's listed position, with a row for each direction of the field. An element's sites are numbered in the structure's order.", "The structure's stability wasn't tested in HSE06.", "The remaining notes are on the crystal's structure and ground state.", "Without a U, the gap in r²SCAN+rVV10 of a compound with moments on an open d shell can be several times too narrow.", "r²SCAN+rVV10 can choose the wrong magnetic order, or give one to a crystal that really has none."], "caution": "The crystal's structure or ground state is in some doubt; see the notes after the results.", "structure": {"cell": {"a": 4.908, "b": 2.889, "c": 10.897, "beta": 91.15}, "sites": [["Mn", "2e", 0.2502, 0.25, 0.0006], ["N", "2e", 0.2474, 0.25, 0.4358], ["N", "2e", 0.2506, 0.25, 0.3356], ["O", "2e", 0.5895, 0.25, 0.0864], ["O", "2e", 0.913, 0.25, 0.9133]], "relaxed_in": "r²SCAN+rVV10", "starting_structure": "a calculated one from the Alexandria database"}, "values": {"electronic_permittivity": 3.42, "refractive_index": 1.85, "principal_refractive_indices": [1.42, 2.019, 2.045], "birefringence": 0.625, "reflectance_below_the_gap": 0.089, "electronic_polarisability_Å3_per_formula_unit": 8.24, "electronic_permittivity_tensor": [[4.07, 0, -0.01], [0, 4.18, 0], [-0.01, 0, 2.02]], "born_charges_e": [{"site": "Mn", "mean": 4.26, "tensor": [[5.89, 0, 0.05], [0, 5.94, 0], [-0.01, 0, 0.94]]}, {"site": "N1", "mean": -0.03, "tensor": [[-0.02, 0, 0], [0, 0, 0], [0.01, 0, -0.07]]}, {"site": "N2", "mean": 0.03, "tensor": [[0.02, 0, 0], [0, 0, 0], [-0.01, 0, 0.07]]}, {"site": "O1", "mean": -2.14, "tensor": [[-3.0, 0, 0.03], [0, -2.95, 0], [0.03, 0, -0.46]]}, {"site": "O2", "mean": -2.12, "tensor": [[-2.89, 0, -0.07], [0, -2.98, 0], [-0.02, 0, -0.48]]}]}, "ground_state": {"method": "r²SCAN+rVV10", "program": "dft", "energy_above_hull_meV_per_atom": 96, "magnetic_order": "antiferromagnetic", "kind_of_order_is_decided_in_this_method": false}, "notes_on_the_results": {"notes": ["Light that passes straight through the layers has indices of 2.019 and 2.045, which differ by 0.026.", "The remaining notes are on the crystal's structure and ground state.", "The crystal's relaxation began in space group C2/m with 5 atoms in the primitive cell, and didn't keep that symmetry.", "The magnetic order is undecided, since the lowest states are too close to rank with confidence.", "The gap depends on the order: in r²SCAN+rVV10 and on the same k-points, another state, with a net moment of 3.0 μB per formula unit, has a gap that is 0.35 eV narrower."]}, "run_times": {"this_property": ["HSE06 single point (20 atoms, 18 k-points, spin-polarised): 45 s on 16 vCPUs (Intel Xeon).", "HSE06 DFPT permittivity and Born charges with their ground state (20 atoms, 18 k-points, further k-points of its own for the field's response, spin-polarised): 5.8 min on 32 vCPUs (Intel Xeon).", "Together these used 3.3 vCPU-hours."]}}